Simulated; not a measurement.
{"formula": "LiFePO4", "space_group": "Pnma", "property": "the electronic and static permittivities, Born charges and optical vibrations at Γ", "method": {"name": "the dielectric response, starting from the crystal as relaxed in r²SCAN+D4", "program": "our DFT code", "run_in": "r²SCAN+D4, with HSE06's ε∞", "as_run": ["Our DFT code calculated the vibrations at Γ and the Born charges in r²SCAN+D4, from the forces and the Berry phases with atoms moved, for the relaxed crystal, in its magnetic order. Perturbation theory here doesn't take that functional with spin, so the electronic permittivity is HSE06's, on the same structure. In our tests HSE06's electronic permittivity was 5% below the measured one in MnO, and 7 to 25% below PBEsol+U's in four oxides."], "by_quantity": ["birefringence: HSE06, on the structure from r²SCAN+D4, of the electrons alone, at long wavelengths; in size", "electronic permittivity: HSE06, on the structure from r²SCAN+D4", "refractive index: HSE06, on the structure from r²SCAN+D4, of the electrons alone, at long wavelengths"], "in_general": "Perturbation theory gives the electronic permittivity and, except in most magnets, the Born charges. Where it can't take the ground state's functional, another stands in. Harmonic vibrations give the ions' part. Against measurements, r²SCAN's electronic permittivity was typically 5% off (HSE06's 2%), at worst 31% high or 66% low, and the top frequency 3%. Across 120 crystals, r²SCAN's static permittivity was typically 4% off below 20, and 21% above. Our DFT code gives the electrons' response and force constants. A repeat uses VASP. Our own scripts take slopes where runs give only forces or Berry phases, impose symmetry and sum rules, find the modes, and apply Gonze and Lee's formulas."}, "notes": ["Our DFT code calculated the vibrations at Γ and the Born charges in r²SCAN+D4, from the forces and the Berry phases with atoms moved, for the relaxed crystal, in its magnetic order. Perturbation theory here doesn't take that functional with spin, so the electronic permittivity is HSE06's, on the same structure. In our tests HSE06's electronic permittivity was 5% below the measured one in MnO, and 7 to 25% below PBEsol+U's in four oxides."], "values": {"electronic_permittivity": "2.94 (in HSE06, on the structure from r²SCAN+D4)", "static_permittivity": 8.1, "refractive_index": "1.714 (in HSE06, on the structure from r²SCAN+D4)", "birefringence": "0.012 (in HSE06, on the structure from r²SCAN+D4)", "lowest_optical_vibration_at_Γ_in_cm⁻¹": "83 (in r²SCAN+D4)", "highest_vibration_at_Γ_without_the_longitudinal_shift_in_cm⁻¹": "1129 (in r²SCAN+D4)", "highest_vibration_at_Γ_with_the_longitudinal_shift_in_cm⁻¹": 1172}, "structure": {"cell": {"a": 10.244, "b": 5.973, "c": 4.656}, "sites": [["Li", "4a", 0, 0, 0], ["Fe", "4c", 0.2187, 0.25, 0.4714], ["P", "4c", 0.4062, 0.25, 0.9188], ["O", "4c", 0.0446, 0.25, 0.7104], ["O", "4c", 0.4059, 0.25, 0.2457], ["O", "8d", 0.1657, 0.5451, 0.2858]], "relaxed_in": "r²SCAN+D4", "starting_structure": "a measured one from the Crystallography Open Database"}, "notes_on_the_results": {"notes": ["Electronic permittivity ε∞, with the ions held: 2.93 along a, 2.96 along b and 2.92 along c, with a mean of 2.94. Well below the gap and above the vibrations, the mean gives a refractive index of 1.714, and the birefringence is 0.012.", "Born charges in e, as means over directions: Li +1.11 (principal values +0.85, +1.16 and +1.33), Fe +2.38 (principal values +2.02, +2.46 and +2.68), P +3.53, O1 −1.72 (principal values −2.45, −1.40 and −1.31), O2 −1.65 (principal values −2.37, −1.37 and −1.22), O3 −1.83 (principal values −2.63, −1.68 and −1.18).", "Static permittivity, with the ions free and the cell held: 8.59 along a, 8.24 along b and 7.59 along c, with a mean of 8.14. Of the 5.20 that the ions add to the mean, 1.27 comes from the vibration at 238 cm⁻¹ (kinetic energy 44% Li, 27% O and 21% Fe), 0.53 from that at 360 cm⁻¹ (52% Li and 38% O) and 0.46 from that at 193 cm⁻¹ (66% O and 28% Fe). The polar vibrations' mean frequency, weighted by what each adds and taken over inverse squares, is 276 cm⁻¹.", "Optical vibrations at Γ, without the longitudinal shift, run from 83 to 1129 cm⁻¹, and number 81. The lowest one's kinetic energy is 46% O, 24% P and 21% Fe, and the highest one's 56% O and 43% P. With the field that a long polar wave brings, the highest frequency in any direction is 1172 cm⁻¹.", "For comparison, the crystal was relaxed again and calculated wholly in PBEsol, with a U of 3.5 eV on Fe, without dispersion forces. Its volume there is 1.7% larger. That gives a mean electronic permittivity of 3.23 and a static one of 8.79, with the lowest vibration at 83 cm⁻¹."]}, "run_times": {"this_calculation": ["Our DFT code, r²SCAN+D4 finite-difference Γ-point phonons with their ground state (28 atoms, 80 k-points, spin-polarised): 64 min on 16 vCPUs (Intel Xeon).", "Our DFT code, r²SCAN+D4 single point with Berry-phase polarisation, 26 runs (28 atoms, 224 k-points, spin-polarised): 1.9 to 7.5 min each on 16 vCPUs, summing to 1.8 h.", "Our DFT code, HSE06 single point (28 atoms, 36 k-points, spin-polarised): 7.5 min on 16 vCPUs (Intel Xeon).", "Our DFT code, HSE06 DFPT permittivity and Born charges with their ground state (28 atoms, 36 k-points, spin-polarised): 36 min on 32 vCPUs (Intel Xeon).", "Our DFT code, PBEsol+U single point, 2 runs (28 atoms, 36 k-points, spin-polarised): 56 to 69 s each on 4 vCPUs (Intel Xeon).", "Our DFT code, PBEsol+U single point (28 atoms, 140 k-points, spin-polarised): 32 s on 16 vCPUs (AMD EPYC).", "Our DFT code, PBEsol+U search for the lowest filling of the orbitals (28 atoms, 18 k-points, spin-polarised, light settings): 83 s on 4 vCPUs (Intel Xeon).", "Our DFT code, PBEsol+U relaxation (28 atoms, 36 k-points, spin-polarised, 7 steps): 1.8 min on 16 vCPUs (Intel Xeon).", "Our DFT code, PBEsol+U single point with band energies, 2 runs (28 atoms, 140 k-points, spin-polarised): 39 s (bands at 15 k-points) and 45 s (bands at 73 k-points) on 16 vCPUs (AMD EPYC).", "Our DFT code, PBEsol+U DFPT Γ-point phonons, permittivity and Born charges with their ground state (28 atoms, 36 k-points, spin-polarised): 40 min on 16 vCPUs (AMD EPYC).", "Together these used 79 vCPU-hours."]}}